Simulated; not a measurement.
{"subject": "Segregation of Ni to the coincidence interface of Cu(111) with N-terminated WC-type TaN(0001)", "series": ["Guests at the coincidence interface of Cu(111) with N-terminated WC-type TaN(0001), in which the guest changes", "Ni at the interfaces of Cu (fcc), in which the other material or the faces that meet changes"], "method": "Plane-wave PAW r²SCAN, at a cutoff of 510 eV, with no spin–orbit coupling, zero-point energy or entropy. The periodic cell has 147 sites and one guest for every 0.66 nm² of the interface, 8.8 Å from its images. Its size is fixed, and its second interface, whose atoms are held, is 14.0 Å away across the Cu. The learned potential PET-MAD proposed forms at the interface from 19 starts. r²SCAN relaxed 4 of those forms, mostly the likeliest to be lowest. The perfect crystal, in a cell of 108 sites, was searched likewise. The starts had the guest both on sites and in holes, and an atom that it replaces goes to the perfect crystal. A guest beside a vacancy wasn't tried, and a large one may lie lower there. Nor was it tried on the sites of the TaN or inside that, where it may lie lower. Relaxations ran to 0.015 eV/Å, looser than the program's default, on 6 k-points with a Gaussian smearing of 0.25 eV. Each energy is a single point on 35 k-points, at a smearing of 0.15 eV, with a search for lower electronic states, extrapolated to no smearing. In those the program solves a few k-points and interpolates to the rest, which isn't its default, and the search's trials take a coarser mesh. The other cells' meshes are about as dense. The other methods are such single points on r²SCAN's lowest structures, scaled to their own volume of Cu: PBEsol (480 eV, lengths × 0.9964) and RPBE (480 eV, lengths × 1.0269). Neighbours are an element's atoms up to 1.25 times as far as its nearest. A segregation energy is a form's energy less that of the guest's lowest form in the perfect crystal, so a negative one means that the interface binds it. Whether the guest would dissolve or precipitate isn't tested.", "known_errors": "In our tests on 6 cases at interfaces, twice the area moved the lowest segregation energy by 0.04 eV on average (8% of the mean size, and at most 0.11 eV), and the change in the work of separation by 0.07 eV on average (8% of the mean size, and at most 0.18 eV). Harder searches on other potentials found a form over 0.05 eV lower, in the bulk or at the interface, in none of 20 random cases, and on the faces in 4 of 20. None of those tests had a compound wire or SiO2. ", "lab_check": "Too few measurements could be compared to pass or fail our segregation energies at interfaces. Against the only one, a loosely measured enthalpy at Al's interface with Al₂O₃, r²SCAN bound the guest too weakly, by 57% of the measured size.", "clean_interface": {"method": "r²SCAN", "surface_cells_of_wire_and_partner": [4, 3], "angle_between_their_shortest_lattice_vectors_deg": 30.0, "wire_strain_percent": 0, "partner_principal_strains_percent": [-0.6, -0.6], "wire_thickness_A": 14.0, "partner_thickness_A": 9.9, "wire_atoms_in_a_full_layer": 12, "wire_atoms_added_at_the_interface": 0, "wires_outer_layers": [{"atoms": 12, "spacing_from_the_partners_first_layer_A": 1.65}], "pairs_across_the_interface": {"Cu-N": {"shortest_A": 1.88, "within_2.44_A": {"pairs_per_nm2": 31.6, "mean_A": 2.1}}, "Cu-Ta": {"shortest_A": 2.92, "within_3.62_A": {"pairs_per_nm2": 40.6, "mean_A": 3.34}}}, "work_of_parting_one_layer_within_the_wire_J_m2": 3.32, "found_by": "learned potentials' searches over translations and the number of the wire's atoms, with the lowest forms relaxed in r²SCAN. The orientation and termination were chosen, and the interface was kept sharp."}, "in_the_perfect_crystal": [{"form": "in place of Cu", "r²SCAN": {"site_without_the_guest": {"neighbours": "12 Cu at a mean 2.53 Å", "Voronoi_volume_A3": 11.4}, "guest_to_neighbours_A": {"Cu": [2.51, 2.51, 2.51, 2.52, 2.52, 2.52, 2.52, 2.52, 2.52, 2.52, 2.52, 2.52]}, "guest_Voronoi_volume_A3": 11.3, "largest_move_of_the_host_A": 0.02, "guest_Bader_charge_e": -0.08, "guest_Hirshfeld_moment_muB": 0.0}, "PBEsol": {"guest_Hirshfeld_moment_muB": 0.0}, "RPBE": {"guest_Hirshfeld_moment_muB": 0.0}}], "at_the_interface": [{"form": "in place of Cu, 0.8 Å from the plane", "such_places_per_nm2": 13.55, "r²SCAN": {"site_without_the_guest": {"neighbours": "2 N at a mean 2.13 Å, 9 Cu at a mean 2.54 Å and 3 Ta at a mean 3.39 Å", "Voronoi_volume_A3": 10.9}, "guest_to_neighbours_A": {"N": [2.0, 2.02], "Cu": [2.47, 2.52, 2.54, 2.54, 2.55, 2.59, 2.59, 2.63, 2.68]}, "guest_Voronoi_volume_A3": 10.6, "largest_move_of_the_host_A": 0.04, "guest_Bader_charge_e": 0.33, "guest_Hirshfeld_moment_muB": 0.0, "segregation_energy_eV": -0.15}, "PBEsol": {"guest_Hirshfeld_moment_muB": 0.0}, "RPBE": {"guest_Hirshfeld_moment_muB": 0.0}}, {"form": "in place of Cu, 1.0 Å from the plane (the tightest site)", "such_places_per_nm2": 4.52, "r²SCAN": {"site_without_the_guest": {"neighbours": "1 N at a mean 1.88 Å and 9 Cu at a mean 2.50 Å", "Voronoi_volume_A3": 10.5}, "guest_to_neighbours_A": {"N": [1.81], "Cu": [2.43, 2.43, 2.43, 2.47, 2.47, 2.47, 2.57, 2.57, 2.58]}, "guest_Voronoi_volume_A3": 10.3, "largest_move_of_the_host_A": 0.03, "guest_Bader_charge_e": 0.15, "guest_Hirshfeld_moment_muB": 0.0, "segregation_energy_eV": -0.05}}, {"form": "in place of Cu, 2.8 Å from the plane (the roomiest site)", "such_places_per_nm2": 4.52, "r²SCAN": {"site_without_the_guest": {"neighbours": "12 Cu at a mean 2.54 Å", "Voronoi_volume_A3": 11.5}, "guest_to_neighbours_A": {"Cu": [2.5, 2.5, 2.5, 2.52, 2.52, 2.52, 2.53, 2.53, 2.53, 2.54, 2.54, 2.54]}, "guest_Voronoi_volume_A3": 11.4, "largest_move_of_the_host_A": 0.02, "guest_Bader_charge_e": -0.07, "guest_Hirshfeld_moment_muB": 0.0, "segregation_energy_eV": 0.02}}, {"form": "in place of Cu, 2.9 Å from the plane", "such_places_per_nm2": 13.55, "r²SCAN": {"site_without_the_guest": {"neighbours": "12 Cu at a mean 2.53 Å", "Voronoi_volume_A3": 11.4}, "guest_to_neighbours_A": {"Cu": [2.41, 2.49, 2.49, 2.49, 2.5, 2.5, 2.51, 2.54, 2.54, 2.54, 2.55, 2.59]}, "guest_Voronoi_volume_A3": 11.2, "largest_move_of_the_host_A": 0.03, "guest_Bader_charge_e": -0.08, "guest_Hirshfeld_moment_muB": 0.0, "segregation_energy_eV": 0.03}}], "lowest_form": {"segregation_energy_eV": {"r²SCAN": -0.15, "PBEsol": -0.16, "RPBE": -0.1}, "agreement": "The methods agree on the sign. In r²SCAN, PBEsol and RPBE the interface binds the guest. They span 0.06 eV, or 38% of the largest."}, "cohesion": {"method": "The cell is parted between its two materials by 13 Å of vacuum, with a dipole correction, and relaxed. The change in the work of separation is the guest's energy on the faces less that in its lowest form at the interface (Rice and Wang's measure), so a positive one strengthens it and a negative one embrittles it. This is ideal brittle parting, with no plasticity, and it matters only as far as the guest gathers there. r²SCAN relaxed 3 of the potential's forms on the faces. The two materials stay joined at the cell's second interface.", "lab_check": "This sort missed its lab check, of the sign of a guest's effect on adhesion. With the guest in the lowest form that counted on either face, r²SCAN (in some cases r²SCAN+rVV10) had the right sign in 12 of 13 cases where it lowers a measured adhesion, and in 6 of 11 where it raises one (3 of 11 before we found values on oxides' faces unsound, and stopped counting them). With the guest kept on the wire's face those were 9 of 13 and 9 of 11. Most of the measurements are loose, and a bare face can be far more reactive than a real one.", "doubts": ["Some of these results are doubtful; see the notes after them."], "with_the_guest_on_the_face_of_the_wire": {"form": "in place of Cu, 2.0 Å beneath the outermost plane of the face of Cu", "r²SCAN": {"site_without_the_guest": {"neighbours": "12 Cu at a mean 2.52 Å", "Voronoi_volume_A3": 11.3}, "guest_to_neighbours_A": {"Cu": [2.49, 2.49, 2.49, 2.51, 2.51, 2.51, 2.52, 2.52, 2.52, 2.52, 2.52, 2.52]}, "guest_Voronoi_volume_A3": 11.2, "largest_move_of_the_host_A": 0.02, "guest_Bader_charge_e": -0.06, "guest_Hirshfeld_moment_muB": 0.0, "change_in_work_function_eV": 0.0, "segregation_energy_eV": 0.03}, "PBEsol": {"guest_Hirshfeld_moment_muB": 0.0}, "RPBE": {"guest_Hirshfeld_moment_muB": 0.0}, "change_in_work_of_separation_eV_per_guest": {"r²SCAN": 0.18, "PBEsol": 0.2, "RPBE": 0.14}, "at_this_coverage": {"r²SCAN": {"J_m2": 0.04, "percent_of_the_clean_work": 1.8}}, "agreement": "The methods agree on the sign. In r²SCAN, PBEsol and RPBE it raises the work of this parting, which isn't the easiest. They span 0.06 eV, or 30% of the largest."}, "with_the_guest_on_the_face_of_the_other_material": {"form": "added, 0.9 Å beyond the outermost plane of the face of TaN", "r²SCAN": {"guest_to_neighbours_A": {"N": [1.88, 1.88, 1.88], "Ta": [2.59, 2.59, 2.59]}, "largest_move_of_the_host_A": 0.06, "guest_Bader_charge_e": 0.77, "guest_Hirshfeld_moment_muB": 0.33, "change_in_work_function_eV": -0.87, "segregation_energy_eV": 0.0}, "PBEsol": {"guest_Hirshfeld_moment_muB": 0.0}, "RPBE": {"guest_Hirshfeld_moment_muB": 0.12}, "change_in_work_of_separation_eV_per_guest": {"r²SCAN": 0.15, "PBEsol": 0.11, "RPBE": 0.24}, "at_this_coverage": {"r²SCAN": {"J_m2": 0.04, "percent_of_the_clean_work": 1.5}}, "agreement": "The methods agree on the sign. In r²SCAN, PBEsol and RPBE it raises the work of separation of the interface. They span 0.13 eV, or 54% of the largest."}, "notes_on_the_results": {"doubts": ["So its faces are metastable, and the value of a guest that disturbs them is unsure by up to about 1.1 eV."]}}, "structure": {"about": "The lowest form at the interface, relaxed in r²SCAN, in Å, from the guest outwards. The interface is normal to z.", "cell": [[7.585, 4.379, 0.0], [-7.585, 4.379, 0.0], [0.0, 0.0, 23.935]], "atoms": "Ni 0.00 0.00 0.00; N 1.18 0.78 1.42; N -1.29 -0.64 1.41; Cu 1.22 -2.12 -0.33; Cu 2.52 0.09 -0.13; Cu -1.35 -2.14 -0.13; Cu 1.17 2.25 -0.13; Cu -2.54 0.10 -0.13; Cu 1.21 0.78 -2.16; Cu -1.29 2.23 -0.33; Cu -0.07 -1.39 -2.23; Cu -1.28 0.76 -2.23; Ta 0.37 -0.67 2.69; N 1.22 -2.14 1.55; N -1.33 2.27 1.55; Ta 0.37 2.26 2.69; Ta -2.17 0.79 2.69; Cu 2.49 -1.39 -2.25; Cu -2.57 -1.38 -2.26; Cu -0.04 3.00 -2.25; Ta 2.89 0.79 2.68; Ta -2.16 -2.12 2.68; N 3.73 -0.66 1.42; N -1.32 -3.58 1.43; N -3.85 0.79 1.43; Cu 3.70 -2.14 -0.13; Cu -0.01 -4.28 -0.13; Cu -3.84 -2.13 -0.34; Cu -1.31 -3.59 -2.19; N 1.21 0.80 4.18; Cu 1.23 -3.60 -2.25; N -1.32 -0.66 4.18; Cu 3.76 0.77 -2.25; Cu -3.84 0.78 -2.19; Ta 2.90 -2.12 2.69; Ta 0.36 -3.59 2.69; Cu 1.21 -0.67 -4.29; Cu -0.04 1.52 -4.29; Cu -1.31 -0.67 -4.31; N -3.85 -2.12 1.54; N 1.21 -2.12 4.19; N -1.32 2.26 4.18; Cu 5.05 0.00 -0.13; Cu -5.07 0.02 -0.13; Cu -0.05 -2.86 -4.29; Cu 2.47 1.51 -4.29; Cu -2.57 1.51 -4.29; Ta -4.69 -0.66 2.69; N 3.73 -0.66 4.18; Ta 0.36 -0.66 5.60; N -1.32 -3.58 4.18; Cu 5.00 -1.41 -2.25; Cu 2.49 -2.86 -4.30; N -3.85 0.80 4.18; Cu 3.75 -0.67 -4.32; Cu -2.57 -2.86 -4.30; Cu -5.12 -1.41 -2.25; Cu -3.84 -0.67 -4.30; Ta 0.36 2.26 5.60; Ta -2.16 0.80 5.60; N -3.85 -2.12 4.18; Ta 5.42 -0.65 2.69; Ta 2.89 0.80 5.60; Cu -0.05 0.06 -6.36; Ta -2.16 -2.12 5.60; N -6.37 -0.66 1.42; Ta 2.89 -2.12 5.60; Ta 0.36 -3.58 5.60; Cu 1.22 -2.13 -6.36; Cu 2.48 0.06 -6.36; Cu -1.31 -2.13 -6.36; Cu 1.21 2.25 -6.36; Cu -2.58 0.06 -6.36; Cu -1.31 2.25 -6.36; N 1.21 0.80 7.02; N -1.32 -0.66 7.02; Ta -4.69 -0.66 5.60; N 1.21 -2.12 7.01; N -1.32 2.26 7.01; Cu 6.27 -0.66 -4.30; N -6.38 -0.66 4.18; Cu 3.75 -2.13 -6.36; Cu -0.05 -4.32 -6.36; Cu -6.37 -0.67 -4.32; Cu -3.84 -2.13 -6.37; Ta 5.42 -0.66 5.60; N 3.73 -0.66 7.02; N -1.32 -3.58 7.02; N -3.85 0.80 7.02; Cu 5.01 0.06 -6.37; Cu -5.11 0.06 -6.37; N -3.85 -2.12 7.01; Cu 1.21 0.79 -8.41; Ta 0.36 -0.66 8.51; Cu -0.06 -1.39 -8.43; Cu -1.32 0.78 -8.43; Ta 0.37 2.25 8.51; Ta -2.17 0.79 8.51; Cu 2.48 -1.40 -8.43; Cu -2.58 -1.40 -8.44; Cu -0.05 2.98 -8.43; Ta 2.89 0.79 8.51; Ta -2.16 -2.12 8.51; Ta 2.90 -2.12 8.51; Ta 0.36 -3.59 8.51; Cu -1.32 -3.59 -8.41; Cu 1.21 -3.59 -8.43; Cu 3.73 0.78 -8.43; Cu -3.85 0.79 -8.41; N -6.38 -0.66 7.02; Ta -4.69 -0.66 8.51; N -1.32 -0.66 9.76; N 1.21 0.80 9.77; Cu 5.00 -1.39 -8.43; N 1.21 -2.12 9.66; Cu -5.11 -1.39 -8.43; N -1.32 2.25 9.66; Ta 5.42 -0.66 8.51; N 3.74 -0.66 9.76; N -1.32 -3.58 9.77; N -3.85 0.80 9.77; Cu 1.22 -0.65 -10.48; Cu -0.05 1.50 -10.48; N -3.85 -2.12 9.66; Cu -1.32 -0.67 -10.55; Cu -0.08 -2.85 -10.48; Cu 2.45 1.53 -10.48; Cu -2.61 1.53 -10.48; Cu 2.48 -2.88 -10.48; Cu -2.58 -2.88 -10.48; Cu -3.83 -0.65 -10.48; Cu 3.74 -0.67 -10.55; Cu -0.03 0.02 11.33; Cu 2.50 0.11 11.33; Cu -1.38 -2.12 11.33; Cu 1.15 2.26 11.33; Cu -2.56 0.11 11.33; N -6.38 -0.66 9.76; Cu 1.21 -2.12 11.53; Cu -1.32 2.25 11.53; Cu 3.68 -2.12 11.33; Cu -0.03 -4.27 11.33; Cu 6.28 -0.65 -10.48; Cu -3.85 -2.12 11.53; Cu -6.38 -0.67 -10.55; Cu 5.03 0.02 11.33; Cu -5.09 0.02 11.33"}, "run_times": ["relaxations with the learned potential PET-MAD, which propose the guest's sites, 3 runs (108 to 147 atoms): 90 to 234 s each on 16 vCPUs (AMD EPYC, Intel Xeon).", "r²SCAN relaxation, 5 runs (108 to 147 atoms): 95 to 553 s each on 8 vCPUs (AMD EPYC).", "r²SCAN relaxation, in which at least one calculation stopped for want of memory, 2 runs: 234 to 332 s each on 8 vCPUs (AMD EPYC).", "r²SCAN relaxation, 2 runs (109 to 147 atoms): 11 to 21 s each on one H200.", "r²SCAN single point, with a search for lower electronic states, in the DFT code, 2 runs (108 to 147 atoms): 36 to 69 s each on one H200.", "r²SCAN single point, with a search for lower electronic states, in the DFT code (108 atoms): 453 s on 16 vCPUs (AMD EPYC).", "PBEsol stresses of the perfect crystal, for its lattice, in the DFT code (1 atoms): 4 s on 16 vCPUs (AMD EPYC).", "PBEsol single point, with a search for lower electronic states, in the DFT code, 3 runs (108 to 147 atoms): 582 to 1,054 s each on 16 vCPUs (AMD EPYC, Intel Xeon).", "PBEsol single point, with a search for lower electronic states, in the DFT code, 3 runs (108 to 147 atoms): 22 to 58 s each on one H200.", "RPBE stresses of the perfect crystal, for its lattice, in the DFT code (1 atoms): 5 s on 16 vCPUs (AMD EPYC).", "RPBE single point, with a search for lower electronic states, in the DFT code, 3 runs (108 to 147 atoms): 741 to 1,353 s each on 16 vCPUs (AMD EPYC, Intel Xeon).", "RPBE single point, with a search for lower electronic states, in the DFT code, 2 runs (108 to 147 atoms): 30 to 38 s each on one H100.", "r²SCAN relaxation, in which at least one calculation stopped for want of memory, 3 runs: 543 to 2,926 s each on 16 vCPUs (AMD EPYC, AMD EPYC 9755, Intel Xeon).", "r²SCAN relaxation, 3 runs (147 to 148 atoms): 896 to 1,825 s each on 32 vCPUs (AMD EPYC, Intel Xeon).", "r²SCAN relaxation, 4 runs (147 atoms): 735 to 2,260 s each on 16 vCPUs (Intel Xeon).", "r²SCAN single point, with a search for lower electronic states, in the DFT code, 7 runs (147 to 148 atoms): 558 to 2,989 s each on 32 vCPUs (Intel Xeon).", "PBEsol single point, with a search for lower electronic states, in the DFT code (147 atoms): 40 s on one H100.", "RPBE single point, with a search for lower electronic states, in the DFT code, 2 runs (147 atoms): 35 to 98 s each on one H200.", "r²SCAN relaxation (147 atoms): 36 s on one H100.", "r²SCAN single point, with a search for lower electronic states, in the DFT code (147 atoms): 184 s on one H100.", "PBEsol single point, with a search for lower electronic states, in the DFT code (148 atoms): 1,782 s on 32 vCPUs (AMD EPYC 9755).", "RPBE single point, with a search for lower electronic states, in the DFT code (148 atoms): 1,253 s on 32 vCPUs (AMD EPYC)."]}